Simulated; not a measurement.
{"formula": "Sr2Pt4Al3Si", "space_group": "P-4m2", "property": "plasma frequency and Fermi velocity", "method": {"name": "r²SCAN", "program": "The DFT code and BoltzTraP2 26.3.1", "known_error": "In our tests on 28 metals, its plasma frequencies missed the measured ones by 13% in the median and were mostly too high, most of all in the magnets Fe and FeSn, at 1.7 and 2.6 times the measured."}, "notes": ["BoltzTraP2 interpolated the bands from 276 irreducible k-points. The sums over the Fermi surface are at 300 K, without spin–orbit coupling. The plasma frequency is Drude's, unscreened. All electrons are taken to have one mean free path λ, which isn't calculated. Correlations that make electrons heavier are left out."], "values": {"plasma_frequency_eV": 4.54, "rms_fermi_velocity_1e5_m_per_s": 5.71, "resistivity_times_mean_free_path_1e-16_ohm_m2": 14.7, "lowest_plasma_frequency_eV": 2.82, "highest_plasma_frequency_eV": 5.19, "resistivity_times_mean_free_path_along_best_axis_1e-16_ohm_m2": 11.4, "resistivity_times_mean_free_path_along_worst_axis_1e-16_ohm_m2": 34.8}, "structure": {"cell": {"a": 4.409, "c": 9.954}, "sites": [["Sr", "2g", 0, 0.5, 0.2491], ["Pt", "1a", 0, 0, 0], ["Pt", "1b", 0.5, 0.5, 0], ["Pt", "2g", 0, 0.5, 0.6212], ["Al", "1c", 0.5, 0.5, 0.5], ["Al", "2g", 0, 0.5, 0.8765], ["Si", "1d", 0, 0, 0.5]], "relaxed_in": "r²SCAN", "starting_structure": "a calculated one from the Alexandria database"}, "ground_state": {"method": "r²SCAN", "program": "dft", "energy_above_hull_meV_per_atom": 60, "magnetic_order": "none"}, "notes_on_the_results": {"notes": ["The plasma frequency is 5.19 eV in the ab plane and 2.82 along c, with a root mean square of 4.54. On their own k-mesh, these sums have 0.47 states per eV and atom at the Fermi level.", "The resistivity times λ is 11.4 × 10⁻¹⁶ Ω m² in the ab plane and 34.8 along c, with a harmonic mean of 14.7."]}, "run_times": {"this_property": ["r²SCAN single point with band energies (10 atoms, 256 k-points, bands at 50 k-points): 27 s on 4 vCPUs (AMD EPYC).", "r²SCAN single point with band energies, 4 runs (10 atoms, 256 k-points): from 15 s (bands at 126 k-points) to 22 s (bands at 320 k-points) on 16 vCPUs (AMD EPYC), summing to 76 s.", "BoltzTraP2, band interpolation and Boltzmann transport, 3 runs (10 atoms, 10 bands): from 5 s (50 irreducible k-points) to 7 s (126 irreducible k-points) on 4 vCPUs (AMD EPYC), summing to 18 s.", "Together these used 23 vCPU-minutes."]}}